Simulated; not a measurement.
{"formula": "Gd2PuO6", "space_group": "Immm", "property": "relaxed structure and formation energy", "method": {"name": "r²SCAN+U (U = 1 eV on Pu)", "program": "dft", "known_error": "On 18 oxides and halides of Np and Pu in our tests, each left out of the fit of its elements' energies, it missed measured formation enthalpies by 0.04 eV per atom on average, but, partly against estimated enthalpies, it put some halides 0.05 to 0.27 too low."}, "notes": ["A learned potential took the relaxation's first steps, and DFT finished it. No distortion of lower symmetry was looked for, except any that an order of spins or orbitals brings, so the crystal may be unstable against one.", "The values with spin–orbit coupling rest on a further run, with no atom moved and the spins started along c. All the others leave it out.", "The hull is built from a list of measured and predicted phases of these elements, in the same method. Most of those were relaxed by a learned potential and then loosely by DFT, which in a few left the potential's cell as it was.", "The energies of the metals with a U, and of O₂, F₂ and Cl₂, each have a shift that is fitted to measured formation enthalpies.", "The density takes Pu's mass number as 244.", "A label such as O1 counts that element's sites, in the structure's order.", "The formation energy is relative to ferromagnetic hcp Gd, Pu's fitted energy and O₂'s fitted energy.", "The moments on plutonium are the spins alone, without the orbital moment, which opposes the spin and is usually as large or larger. The real moments on plutonium, and their order, may be quite different, or they may vanish.", "Plutonium has no stable isotope, so this crystal is radioactive.", "Its two gaps alone don't show whether spin–orbit coupling has inverted the bands.", "The formation energy isn't corrected for spin–orbit coupling.", "In our tests on NpO₂ and PuO₂, the gap in r²SCAN+U was 0.9 to 1.4 eV too narrow (against the measured gaps in McCleskey et al., J. Appl. Phys. 113, 013515, 2013).", "With spin–orbit coupling a gap in r²SCAN+U is usually too narrow, unless the bands are inverted, so it needn't be nearer the real one than the gap without.", "r²SCAN+U can choose the wrong magnetic order, or give one to a crystal that really has none."], "caution": "Some of these results are doubtful; see the notes after them.", "structure": {"cell": {"a": 3.896, "b": 5.386, "c": 11.05}, "sites": [["Gd", "4i", 0, 0, 0.3366], ["Pu", "2a", 0, 0, 0], ["O", "4h", 0, 0.271, 0.5], ["O", "8l", 0, 0.2402, 0.154]], "relaxed_in": "r²SCAN+U (U = 1 eV on Pu)", "before_relaxation": {"source": "a calculated one, made by putting other elements into a structure from the Materials Project or the Crystallography Open Database and relaxing it with the learned potential PET-OMat", "space_group": "Immm", "cell": {"a": 3.889, "b": 5.411, "c": 11.142}, "sites": [["Gd", "4i", 0, 0, 0.3354], ["Pu", "2a", 0, 0, 0], ["O", "4h", 0, 0.2713, 0.5], ["O", "8l", 0, 0.2406, 0.1545]]}}, "values": {"formation_energy_eV_per_atom": -3.325, "energy_above_hull_meV_per_atom": 52, "band_gap_eV": 0.33, "gap_is_direct": false, "least_direct_gap_eV": 0.41, "density_g_per_cm3": 9.37, "volume_Å3_per_atom": 12.88, "magnetic_order": "ferromagnetic", "kind_of_order_is_decided_in_this_method": true, "net_moment_μB_per_formula_unit": 16.0, "band_gap_with_spin_orbit_eV": 0.19, "dimensions_of_bonding": 3, "is_polar": false, "nearest_neighbours_Å": {"Pu–O": 2.14, "Gd–O": 2.32}, "neighbours": {"Gd": "8 O (2 at 2.32 and 6 at 2.40 Å) [GdO₈ cube]", "Pu": "8 O (4 at 2.14 and 4 at 2.31 Å) [PuO₈ cube]", "O1": "2 Pu at 2.31 Å and 2 Gd at 2.32 Å", "O2": "1 Pu at 2.14 Å and 3 Gd at 2.40 Å"}, "shortest_distances_of_other_pairs_Å": {"Gd–Gd": 3.61, "Gd–Pu": 3.72, "Pu–Pu": 3.9}, "lowest_mixture_of_other_formulas": [{"formula": "GdPuO4", "space_group": "Fddd", "share_of_atoms": 0.533, "formation_energy_eV_per_atom": -3.454, "structure_is_by_analogy": true}, {"formula": "Gd6PuO12", "space_group": "R-3", "share_of_atoms": 0.422, "formation_energy_eV_per_atom": -3.636, "structure_is_by_analogy": true}, {"formula": "O2", "share_of_atoms": 0.044}], "energy_above_that_mixture_meV_per_atom": 52}, "notes_on_the_results": {"notes": ["Through its 8 O, Gd shares edges with 7 Gd and 5 Pu. Through its 8 O, Pu shares edges with 10 Gd and 2 Pu.", "Another structure of this formula, one built by analogy with a form of Ce₂ThO₆, in space group P-3m1, lies 21 meV per atom below the crystal. That structure has a formation energy of −3.345 eV per atom and 13.1 Å³ per atom, and is listed with 9 atoms in its primitive cell. On its own mesh of k-points, that structure's gap is 0.7 eV in r²SCAN+U (a full calculation may find another magnetic order, and a gap that differs by about 1 eV).", "The gap depends on the magnetic order: on the k-points of the final runs in r²SCAN+U, an order with opposed spins at +2.8 meV per Gd or Pu atom has a gap about 0.5 eV wider than the given order's.", "Occupations of the f shells' natural orbitals, out of 1 for each spin, with U = 1 eV on Pu: Pu, majority 0.99, 0.98, 0.59, 0.40, 0.30, 0.26, 0.19 and minority 0.27, 0.19, 0.18, 0.15, 0.10, 0.08, 0.05. These 5f orbitals are found without spin–orbit coupling, which would mix them, so the real states are combinations of them.", "The electrons with a U may settle in several states, and this is the lowest that a search found in this cell.", "The band gap is indirect, from a point near k = (0.37, 0, 0) to the zone-boundary point k = (0, 0, 1). Both edges of the gap belong to the majority spin. The least direct gap within one spin lies at a point near k = (0.41, 0, 0). Here k is in the reciprocal axes of the conventional cell."]}, "run_times": {"relaxation_and_ground_state": ["r²SCAN+U single point, 20 runs (spin-polarised): from 11 s (9 atoms, 120 k-points, light settings) to 1.9 min (9 atoms, 384 k-points) on 4 vCPUs, summing to 15 min.", "r²SCAN+U single point, 3 runs (spin-polarised): from 36 s (18 atoms, 240 k-points) to 95 s (36 atoms, 120 k-points) on 16 vCPUs, summing to 3.0 min.", "r²SCAN+U search for the lowest filling of the orbitals, 2 runs (9 atoms, 32 k-points, spin-polarised, light settings): 10 to 30 s each on 4 vCPUs.", "r²SCAN+U relaxation, 3 runs (spin-polarised): from 36 s (9 atoms, 160 k-points, 8 steps) to 8.3 min (36 atoms, 120 k-points, 6 steps) on 16 vCPUs (Intel Xeon), summing to 15 min.", "r²SCAN+U single point with band energies, 2 runs (9 atoms, 480 k-points, spin-polarised): 18 s (bands at 173 k-points) and 19 s (bands at 21 k-points) on 16 vCPUs (AMD EPYC).", "r²SCAN+U single point with band energies (9 atoms, 120 k-points, bands at 17 k-points, spin-polarised): 30 s on 4 vCPUs (AMD EPYC).", "r²SCAN+U+SOC single point with band energies, 2 runs (9 atoms, 120 k-points): 74 s (bands at 17 k-points) and 2.2 min (with a search for the band edges over many further k-points) on 16 vCPUs (Intel Xeon).", "Together these used 6.9 vCPU-hours."]}}